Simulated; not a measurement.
{"formula": "Ba5P3", "space_group": "P6_3/mcm", "property": "electric field gradients and quadrupole couplings", "method": {"name": "r²SCAN+rVV10", "program": "dft", "known_error": "In our tests on 74 crystals, none a known magnet or with a U, 83 quadrupole couplings lay typically 10% from the measured ones, but small ones can be far off, and in four salts with nearly degenerate d orbitals Fe's Mössbauer splittings were mostly 1.6 to 3 times too large."}, "notes": ["The gradients are for atoms at rest. Vzz is the tensor's principal value of largest size. A coupling is the size of eQVzz/h, for the isotope's tabulated quadrupole moment Q (Stone, IAEA, INDC(NDS)-0833, 2021). A site's number counts its element's sites in the structure's order.", "The gradients are those of the magnetic state, whose order, uneven filling of the orbitals or slight distortion can give a site a gradient or an asymmetry that the structure's symmetry forbids. Where it makes a site's atoms differ, the largest is given. An NQR line leaves out the hyperfine field of that order, which would split it.", "The remaining notes are on the crystal's structure and ground state.", "r²SCAN+rVV10 can choose the wrong magnetic order, or give one to a crystal that really has none."], "caution": "The crystal's structure or ground state is in some doubt; see the notes after the results.", "values": {"sites": {"Ba1": {"Vzz_1e21_V_per_m2": 2.77, "asymmetry": 0.0, "Vzz_axis": "along c (towards a neighbouring Ba)", "isotope": "137Ba", "quadrupole_coupling_size_MHz": 15.8, "highest_NQR_line_MHz": 7.9}, "Ba2": {"Vzz_1e21_V_per_m2": -12.2, "asymmetry": 0.63, "Vzz_axis": "at right angles to c (towards a neighbouring P)", "isotope": "137Ba", "quadrupole_coupling_size_MHz": 69.5, "highest_NQR_line_MHz": 37.0}, "P": {"Vzz_1e21_V_per_m2": 2.86, "asymmetry": 0.27}}}, "structure": {"cell": {"a": 9.258, "c": 7.534}, "sites": [["Ba", "4d", "1/3", "2/3", 0], ["Ba", "6g", 0.2583, 0, 0.25], ["P", "6g", 0.6072, 0, 0.25]], "relaxed_in": "r²SCAN+rVV10", "starting_structure": "a calculated one from the Alexandria database"}, "ground_state": {"method": "r²SCAN+rVV10", "program": "dft", "energy_above_hull_meV_per_atom": 0, "magnetic_order": "ferromagnetic", "kind_of_order_is_decided_in_this_method": false}, "notes_on_the_results": {"notes": ["The remaining notes are on the crystal's structure and ground state.", "The magnetic order is undecided, since a rougher run with opposed spins, which are slight within the atomic spheres, ended near or below parallel spins and wasn't followed up.", "In r²SCAN+rVV10, a gap as narrow as this crystal's is often half the real one, or less."]}, "run_times": {"this_property": ["r²SCAN+rVV10 single point with electric field gradients (16 atoms, 80 k-points, spin-polarised): 24 s on 16 vCPUs (AMD EPYC)."]}}